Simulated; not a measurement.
{"material": "amorphous Ta₈₅Al₁₅ oxide", "family": "amorphous high-κ oxides", "design": {"base": "Ta", "second": "Al", "second_percent": 15, "third": null, "third_percent": 0, "fourth": null, "fourth_percent": 0, "nitrogen": 0}, "nominal_atomic_percent": {"Al": 4.48, "O": 70.15, "Ta": 25.37}, "method": "One cell of this glass, which learned potentials quenched from the melt and DFT then relaxed. One cell's values scatter about the glass's. Springs kept the hot anions from pairing. So fast a quench leaves more disorder than a real glass has, and the composition may really crystallise or unmix. VASP then calculated the cells in r²SCAN+rVV10 at one k-point, without spin. A cell counts as relaxed if no force is over 0.15 eV/Å. A learned potential proposes how the ions follow a strain or a field, and directions in which it slides are pinned. That can leave one cell's modulus a fifth too high. The moduli are Voigt's averages, an upper bound. Neighbours are counted within 1.32 times the cation's usual distance to its three nearest anions, and their means are over the cations. The mean bond length averages each kind of bond's median. The formation energy is from the elements' crystals and molecules, whose runs had their own cutoff and k-meshes, with no correction. The electrons' responses are plain r²SCAN's. The spectrum is of independent electrons on a finer mesh, with the empty bands raised by HSE06's shift. Tauc's line is fitted where α is 30,000 to 200,000 per cm, and no gap is given where it ends well below the cells' lowest transitions. The index is at 633 nm, from ε∞ in a finite field, with that spectrum's dispersion.", "check_against_measurements": {"summary": "Against measurements on dense films and bulk glasses of oxides and oxynitrides, this method's mean error, and its root-mean-square error in a change, were: density 1% low and 5% (45 cases); Young's modulus 18% low and 21% (29 cases); index 1% high and 3% (34 cases); dielectric constant κ 3% low and 37% (76 cases); Tauc gap 13% low and 23% (31 cases, and 1 with no value). Over amorphous materials of all sorts, they were 1% high and 2% for 50 bond lengths, and 1% high and 13% for 53 coordination numbers. No formation energy or thermal conductivity was compared.", "properties": {"density": {"bar": "met", "least_change_taken_as_resolved": "12%"}, "Young's modulus": {"bar": "missed, with an error in a change of 21% (23% among films), against a bar of 11% and 64% for predicting no change", "least_change_taken_as_resolved": "26%"}, "refractive index": {"bar": "missed, with an error in a change of 4.1% among films, against a bar of 3.5% and 19% for predicting no change", "least_change_taken_as_resolved": "7%"}, "dielectric constant κ": {"bar": "missed, with an error in a change of 37% (45% among films), against a bar of 15% and 90% for predicting no change", "least_change_taken_as_resolved": "57%"}, "Tauc gap": {"bar": "missed, with an error in a change of 23%, against a bar of 9% and 39% for predicting no change", "least_change_taken_as_resolved": "26%"}, "mean bond length": {"bar": "missed, with an error in a change of 2.7% among films, against a bar of 2% and 22% for predicting no change", "least_change_taken_as_resolved": "4%"}, "mean coordination number": {"bar": "missed, with an error in a change of 13% (15% among films), against a bar of 10% and 69% for predicting no change", "least_change_taken_as_resolved": "17%"}}}, "atoms_in_the_cell": {"Al": 4, "O": 71, "Ta": 26}, "density_g_per_cm3": 7.341, "youngs_modulus_gpa": 99.453, "mean_coordination": 5.433, "mean_bond_length_angstrom": 1.953, "formation_energy_ev_per_atom": -3.045, "bulk_modulus_gpa": 85.546, "shear_modulus_gpa": 38.069, "failures": [], "structure_from_the_learned_potential": {"cubic_cell_side_angstrom": 11.065, "positions_angstrom": {"Al": [[9.546, 9.716, 0.362], [2.431, 5.574, 10.015], [1.433, 4.524, 1.609], [4.865, 4.276, 3.971]], "O": [[8.636, 7.237, 7.714], [10.717, 1.116, 5.964], [4.642, 5.974, 6.923], [7.002, 5.981, 9.738], [6.692, 1.404, 0.039], [1.751, 2.973, 0.857], [4.243, 0.825, 1.548], [2.507, 8.546, 10.857], [4.165, 5.27, 9.966], [5.219, 7.469, 8.83], [10.025, 3.785, 7.836], [10.747, 7.375, 6.085], [3.673, 3.787, 5.235], [5.014, 9.254, 6.588], [1.276, 5.291, 6.132], [8.848, 9.494, 1.973], [2.983, 9.42, 8.47], [6.864, 1.932, 2.406], [9.469, 2.246, 2.397], [4.377, 3.746, 7.863], [6.698, 8.136, 3.021], [8.441, 0.435, 3.924], [6.905, 4.367, 7.71], [1.379, 4.156, 9.676], [3.093, 10.793, 3.949], [3.952, 2.481, 10.582], [6.24, 3.832, 11.048], [4.714, 10.207, 10.236], [0.021, 3.25, 4.374], [10.698, 7.238, 1.309], [8.871, 8.736, 10.131], [2.073, 9.878, 1.85], [0.099, 0.319, 3.38], [4.488, 8.671, 4.287], [2.107, 4.66, 3.227], [8.675, 8.908, 4.931], [4.763, 9.157, 1.543], [6.708, 10.016, 8.574], [5.202, 1.363, 7.896], [2.211, 6.366, 8.503], [8.464, 2.5, 5.26], [0.708, 8.384, 3.244], [6.087, 10.731, 3.871], [2.208, 0.252, 10.569], [1.167, 10.08, 5.646], [9.049, 3.312, 10.809], [8.362, 6.651, 0.567], [0.609, 10.939, 8.378], [0.202, 9.378, 0.047], [10.751, 4.657, 1.835], [1.962, 2.268, 5.852], [1.82, 5.974, 0.57], [6.295, 3.478, 4.609], [6.821, 7.234, 5.79], [0.132, 2.04, 9.846], [7.017, 0.442, 6.089], [4.864, 6.11, 4.103], [8.807, 5.193, 5.917], [3.287, 0.253, 6.506], [9.32, 6.573, 3.817], [5.347, 6.342, 1.3], [10.106, 5.747, 9.764], [0.539, 8.241, 8.41], [2.42, 1.921, 8.203], [9.229, 0.391, 0.235], [4.729, 3.616, 2.318], [2.935, 7.385, 2.365], [4.926, 1.452, 5.15], [2.848, 7.664, 6.057], [8.186, 2.011, 8.081], [7.836, 4.818, 2.102]], "Ta": [[9.496, 5.969, 2.088], [6.898, 0.682, 7.87], [3.818, 2.334, 6.821], [2.067, 2.159, 10.238], [1.325, 10.038, 3.74], [4.5, 10.564, 5.118], [1.249, 0.577, 6.769], [5.225, 2.405, 0.933], [6.81, 5.44, 0.663], [7.779, 9.604, 3.473], [3.603, 10.386, 0.69], [8.379, 3.643, 6.86], [1.394, 7.955, 1.34], [8.952, 7.117, 5.721], [6.786, 1.666, 4.334], [1.325, 9.517, 9.474], [1.69, 3.989, 4.907], [1.418, 7.063, 6.995], [5.005, 7.328, 5.691], [10.516, 3.774, 9.626], [10.007, 1.666, 4.138], [8.38, 1.881, 0.837], [5.347, 5.353, 8.546], [4.887, 9.226, 8.611], [4.786, 7.632, 2.606], [8.712, 6.999, 9.543]]}}, "structure_relaxed_by_dft": {"cubic_cell_side_angstrom": 11.04, "positions_angstrom": {"Al": [[9.509, 9.748, 0.326], [2.463, 5.53, 9.997], [1.413, 4.467, 1.64], [4.888, 4.287, 4.093]], "O": [[8.635, 7.268, 7.66], [10.645, 1.059, 5.889], [4.631, 5.661, 6.692], [6.882, 6.139, 9.691], [6.613, 1.389, 0.071], [1.684, 2.894, 0.922], [4.231, 0.827, 1.531], [2.491, 8.486, 10.832], [4.204, 5.353, 9.87], [5.168, 7.44, 8.214], [10.068, 3.719, 7.727], [10.726, 7.407, 6.063], [3.645, 3.679, 5.258], [5.045, 9.416, 6.589], [1.273, 5.326, 6.107], [8.835, 9.482, 1.927], [3.034, 9.527, 8.488], [6.836, 1.994, 2.419], [9.434, 2.266, 2.332], [4.555, 3.551, 7.904], [6.694, 8.095, 3.001], [8.412, 0.447, 3.863], [7.034, 4.513, 7.713], [1.411, 4.11, 9.67], [3.059, 10.689, 3.882], [3.902, 2.588, 10.618], [6.237, 3.832, 11.036], [4.825, 9.9, 10.364], [0.032, 3.227, 4.34], [10.682, 7.218, 1.221], [8.847, 8.748, 10.084], [2.022, 9.793, 1.827], [0.094, 0.297, 3.306], [4.545, 8.6, 4.418], [2.114, 4.642, 3.237], [8.667, 8.946, 4.898], [4.666, 9.157, 1.806], [6.761, 9.96, 8.584], [5.107, 1.091, 7.879], [2.144, 6.317, 8.501], [8.495, 2.497, 5.182], [0.659, 8.292, 3.233], [6.07, 10.717, 3.843], [2.283, 0.215, 10.557], [1.116, 10.008, 5.619], [9.009, 3.344, 10.713], [8.352, 6.637, 0.509], [0.566, 10.925, 8.369], [0.182, 9.449, 0.02], [10.715, 4.654, 1.848], [1.868, 2.303, 5.959], [1.855, 5.897, 0.59], [6.322, 3.486, 4.749], [6.826, 7.271, 5.814], [0.114, 2.023, 9.836], [7.074, 0.479, 6.074], [4.877, 6.097, 4.195], [8.839, 5.211, 5.84], [3.189, 0.251, 6.401], [9.285, 6.628, 3.766], [5.279, 6.373, 1.294], [10.062, 5.721, 9.656], [0.567, 8.26, 8.41], [2.441, 1.866, 8.241], [9.162, 0.438, 0.175], [4.732, 3.622, 2.425], [2.906, 7.307, 2.45], [4.931, 1.435, 5.163], [2.899, 7.705, 6.181], [8.06, 2.107, 8.052], [7.774, 4.876, 2.066]], "Ta": [[9.451, 5.97, 2.058], [6.895, 0.662, 7.863], [3.779, 2.249, 6.818], [2.04, 2.128, 10.26], [1.273, 9.955, 3.712], [4.474, 10.538, 5.053], [1.191, 0.552, 6.737], [5.18, 2.444, 0.986], [6.741, 5.496, 0.599], [7.751, 9.588, 3.423], [3.628, 10.288, 0.763], [8.403, 3.662, 6.772], [1.418, 7.862, 1.353], [8.923, 7.152, 5.68], [6.791, 1.67, 4.338], [1.329, 9.552, 9.497], [1.679, 3.989, 4.918], [1.395, 7.084, 7.007], [5.001, 7.385, 5.959], [10.5, 3.773, 9.549], [10.001, 1.657, 4.059], [8.322, 1.928, 0.791], [5.345, 5.275, 8.387], [4.909, 9.266, 8.584], [4.772, 7.507, 2.756], [8.675, 7.017, 9.491]]}}, "run_times": ["melt and quench on the learned potential PET-MAD-S 1.6 (with VASP's single points, to correct its pressure), 6 runs (100 to 101 atoms): 7,404 to 11,068 s each on 4 vCPUs (AMD EPYC).", "r²SCAN+rVV10 relaxation in VASP, 6 runs (100 to 101 atoms): 428 to 1,124 s each on 16 vCPUs (AMD EPYC, Intel Xeon).", "r²SCAN response to a field in VASP, 4 runs (100 to 101 atoms): 1,530 to 2,588 s each on 16 vCPUs (AMD EPYC).", "r²SCAN+rVV10 force constants in VASP, 4 runs (100 to 101 atoms): 504 to 894 s each on 16 vCPUs (AMD EPYC).", "r²SCAN+rVV10 elastic constants in VASP, 6 runs (100 to 101 atoms): 626 to 2,433 s each on 16 vCPUs (AMD EPYC, Intel Xeon).", "HSE06 levels in VASP, 4 runs (100 to 101 atoms): 233 to 467 s each on 16 vCPUs (AMD EPYC).", "r²SCAN optical spectrum in VASP, 4 runs (100 to 101 atoms): 417 to 936 s each on 16 vCPUs (AMD EPYC)."]}